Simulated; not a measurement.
{"formula": "CsCaF3", "space_group": "Pm-3m", "property": "point defect", "of": {"defect": "interstitial Ca"}, "method": {"name": "r²SCAN supercell at one k-point, searched from several starting structures in PBEsol, relaxed in VASP, given its energies by single points in our DFT code, corrected for its size, and set against HSE06's band edges", "program": "VASP 6.6.1 for the supercells' structures, with our DFT code for their energies, our DFT code for the band edges and the permittivity, and pydefect 0.10.1 for the correction", "known_error": "This sort of defect wasn't checked systematically, but donors' levels deeper than 0.1 eV were 0.4 eV from measured ones on average, and anion vacancies' 0.6 eV; formation energies were 0.5 eV off for Schottky and Frenkel pairs, nearly all in halides, and a like calculation of neutral oxygen vacancies was 0.8 eV off. All those tests but the oxygen vacancies' had VASP's energies for the supercells, and not our DFT code's. The cells weren't relaxed again in our DFT code, which would usually change the energies only slightly. A capture's relaxation and emission peak are more sensitive to that."}, "notes": ["Only its likeliest places were calculated, so a lower one may have been missed. Only the nearest neighbours are listed, so longer bonds may be left out. HSE06 often makes so wide a gap too narrow, by a few tenths of an eV or, in the widest, by over 2 eV, so levels may lie further from one edge or both than is given, and one just inside the true gap may be missed. The edges' error also passes into the formation energies of charged states, and of those with a shallow or localised carrier.", "The remaining notes are on the crystal's structure and ground state.", "The gap of a halide in r²SCAN is typically 25 to 35% too narrow, by our tests."], "caution": "Some of these results are doubtful; see the notes after them.", "structure": {"cell": {"a": 4.517}, "sites": [["Cs", "1a", 0, 0, 0], ["Ca", "1b", 0.5, 0.5, 0.5], ["F", "3c", 0, 0.5, 0.5]], "relaxed_in": "r²SCAN", "starting_structure": "a calculated one from the Materials Project"}, "values": {"host_band_gap_eV": 9.24, "stable_charges": null, "transition_levels": [{"charges": "+2/+1", "above_valence_band_eV": 7.72, "below_conduction_band_eV": 1.52}, {"charges": "+1/0", "above_valence_band_eV": null, "below_conduction_band_eV": null}], "formation_energy_with_fermi_level_at_valence_band_top_eV": {"+2": -10.2, "+1": -2.47, "0": null}, "formation_energy_with_fermi_level_in_mid_gap_eV": -0.96, "growth_for_these_energies": {"favours_the_defect": "most", "chemical_potentials_from_elements_at_0_K_eV": {"Ca": -0.8}, "in_equilibrium_with": ["elemental Cs", "solid CaF₂ from the Materials Project"]}, "opposite_growth": {"chemical_potentials_from_elements_at_0_K_eV": {"Ca": -10.77}, "in_equilibrium_with": ["F₂ gas at 1000 K and 1 bar", "solid Cs₃Ca₂F₇ from OQMD"], "adds_to_formation_energy_eV": 9.97}, "unpaired_electrons": {"+2": 0, "+1": 1, "0": 0}, "capture_of_a_carrier": {"charge_before": 1, "captures": "hole", "zero_phonon_line_eV": 7.72, "relaxation_energy_eV": 1.59, "mean_phonon_energy_meV": 31, "huang_rhys_factor": 51.0, "classical_barrier_to_nonradiative_capture_eV": 5.93, "emission_peak_if_radiative_eV": 6.13, "emission_width_at_300_K_eV": 0.71}}, "ground_state": {"method": "r²SCAN", "program": "our DFT code", "energy_above_hull_meV_per_atom": 0, "magnetic_order": "none"}, "notes_on_the_results": {"notes": ["Charges from +2 to −2 were calculated, in a supercell of 50 atoms whose images lie 10.1 Å apart. There, at one mean-value k-point, away from Γ, VASP relaxed 13 defect structures with PBEsol, and then, with r²SCAN, the best at each charge that the defect held. A relaxation stops, often at its first step in the second functional, once it is predicted to gain under 4 meV more in the first or 8 meV in the second, and that gain is counted. One that runs out of steps may have up to 50 meV left. The size correction (after Kumagai and Oba) uses a static permittivity of 8.1.", "Aligned by the mean electrostatic potential, HSE06's valence-band top lies 1.04 eV below r²SCAN's, and its conduction-band bottom 0.16 eV above r²SCAN's, whose gap is 8.04 eV with the supercell's settings. Unless it is said below, a deep level stays put while those edges move, so its depth changes by that edge's shift.", "The formation energies and levels are from single points in our DFT code with r²SCAN, at the same k-point, on the structures that VASP relaxed: the perfect cell's and the defect's at charges of +2, +1, 0, −1 and −2. The elements' energies are our DFT code's too, as the chemical potentials are. The structures, the spins, the orbitals that decide which states count and the relaxation that follows a capture are VASP's. So are r²SCAN's own gap and band edges above, and the energy by which the perfect crystal traps a carrier, which therefore compares only roughly with the energies here.", "At a charge of +2, it has 5 F at 2.13 to 2.43 Å, and one Cs atom has moved 1.1 Å away from it. At a charge of +1, with one unpaired electron and 55% of the atoms' spin on one Ca, it has 4 F at 2.19 to 2.24 Å, and 2 Cs atoms have moved 0.7 to 0.8 Å away from it. At a charge of −1, with one unpaired electron and 47% of the atoms' spin on one Ca and one Cs, it has 4 F at 2.23 to 2.31 Å, and one F atom has moved 3.2 Å off its site.", "At a charge of 0 it or the atoms near it can rearrange, but the best such structure that was found misses being stable by 0.12 eV where it comes nearest: it has 4 F at 2.24 to 2.29 Å, and one F atom has moved 0.9 Å off its site.", "From its element at 0 K, whatever else that would form, it costs 0.80 eV less.", "At a charge of +1 the defect can capture a hole from the valence-band top, which frees 7.72 eV. The atoms then move, by 11.1 amu^½ Å in mass-weighted distance, and give 1.59 eV to phonons, so the emission peaks at 6.13 eV. Of that relaxation, 0.61 eV is the correction for the cell's size, mostly for the ions' polarisation beyond it. The motion and its forces are only those within the cell. By the forces that set off that motion, the phonons' mean energy is 31 meV, and so the Huang–Rhys factor is 51. That makes the band 0.52 eV wide at half its height in the cold, and 0.71 eV at 300 K. The two states' parabolas cross 5.9 eV up, which is the classical barrier to capture without light. Any error in HSE06's gap passes into these energies. Stiff modes rule the phonons' mean energy, so the Huang–Rhys factor is a lower bound. The hole is taken from its band's edge, though by this method it first traps itself in this crystal, by 1.48 eV, which would lower the zero-phonon line by as much. In our tests in GaN, this method's emission peaks were 0.15 to 0.9 eV too low.", "At a charge of −1 the defect has more electrons than its kind usually holds. The extra electrons may be trapped on the host's atoms beside it, and no run shows whether they would be lower if trapped far away.", "The closed shell at a charge of 0 came out unstable beside a stable open one, from whose structure it wasn't started. So a lower form or spin of it may have been missed, and its energy and levels aren't settled. A charge more negative than 0 would be unusual for this defect, and isn't counted. Whether a charge more negative than 0 is stable isn't known, since that turns on an energy that this method can't give.", "These numbers aren't settled, and are only for information. The charges that came out stable are +2, +1 and −1. With the Fermi level at the valence-band top, the formation energy came out at 6.15 eV at a charge of 0, 14.53 eV at −1 and 23.94 eV at −2. Counted from the valence-band top, the runs put the level (+1/−1) at 8.50 eV.", "F₂ is taken as no richer than at 1000 K and 1 bar, and all else is at 0 K. With the Fermi level less than 5.10 eV above the valence-band top its energy is below zero, so it would form until it had pushed the Fermi level back."]}, "run_times": {"this_property": ["Our DFT code, r²SCAN single point (5 atoms, 5×5×5 k-mesh): 4 s on 4 vCPUs (Intel Xeon).", "Our DFT code, HSE06 single point with band energies (5 atoms, 54 k-points, bands at 1 k-point): 6 s on 16 vCPUs (AMD EPYC).", "Our DFT code, r²SCAN single point with band energies (5 atoms, 256 k-points, bands at 4 k-points): 5 s on 4 vCPUs (Intel Xeon).", "Our DFT code, r²SCAN DFPT Γ-point phonons, permittivity and Born charges with their ground state (5 atoms, 5×5×5 k-mesh, further k-points of its own for the field's response): 15 s on 4 vCPUs (AMD EPYC).", "pydefect, finite-size charge corrections, 19 runs: 1 to 3 s each on 4 vCPUs, summing to 34 s.", "Our DFT code, r²SCAN single point, 6 runs (1 k-point): from 21 s (50 atoms) to 2.2 min (51 atoms, spin-polarised, charged cell) on 4 vCPUs (Intel Xeon), summing to 6.1 min.", "Its runs, timed or not, include those on the perfect crystal, and any on an element, but not those behind its hull of competing phases."]}}